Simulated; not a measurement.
{"formula": "Sr", "space_group": "Fm-3m", "property": "the elastic constants, and the bulk, shear and Young's moduli", "method": {"name": "small strains, starting from the crystal as relaxed in vdW-DF-cx", "program": "VASP 6.6.1", "run_in": "vdW-DF-cx", "as_run": ["VASP strained the relaxed crystal, in vdW-DF-cx."], "in_general": "The cell is strained slightly along each independent direction, its atoms are relaxed, and the elastic constants are read from the stresses, in the ground state's own method and magnetic order. The moduli are Hill's means for a dense polycrystal at 0 K. They say how a perfect crystal gives at first, and nothing of when it yields or breaks. Our DFT code, VASP or ABINIT gives the forces and stresses, and our own scripts fit the constants to them. Outside our DFT code they also relax the atoms, and they correct VASP's stress for its cutoff."}, "notes": ["VASP strained the relaxed crystal, in vdW-DF-cx."], "caution": "Some of these results are doubtful; see the notes after them.", "structure": {"cell": {"a": 5.931}, "sites": [["Sr", "4a", 0, 0, 0]], "relaxed_in": "vdW-DF-cx", "starting_structure": "a measured one from the Crystallography Open Database"}, "values": {"bulk_modulus_in_GPa": 12, "shear_modulus_in_GPa": 7, "Young's_modulus_in_GPa": 18}, "notes_on_the_results": {"notes": ["Elastic constants in GPa (atoms relaxed under strains of about 2%): C₁₁ = 14.9, C₁₂ = 10.9, C₄₄ = 15.4.", "A polycrystal, by Hill's mean: bulk modulus 12.2 GPa, shear modulus 7.1 GPa, Young's modulus 17.8 GPa, Poisson's ratio 0.26. The crystal is so anisotropic that the mean is only a rough guide, since Reuss's and Voigt's bounds put the shear modulus between 4.2 and 10.0 GPa."]}, "run_times": {"this_calculation": ["The learned potential PET-OMat, finite-difference Hessian to precondition DFT's relaxation, 2 runs (1 atom): 1 s each on 4 vCPUs (Intel Xeon).", "VASP, vdW-DF-cx relaxation in a fixed cell for the elastic constants, 2 runs (1 atom, 20×20×20 k-mesh, 1 step): 84 to 87 s each on 16 vCPUs (AMD EPYC).", "Together these used 46 vCPU-minutes."]}}